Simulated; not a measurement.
{"formula": "SrGeVO5", "space_group": "C2/c", "property": "relaxed structure and formation energy", "method": {"name": "r²SCAN+U (U = 1 eV on V)", "program": "dft", "known_error": "On oxides and halides with a U in our tests, it missed measured formation enthalpies by 0.03 eV per atom and volumes by 1% on average. Its competing phases and elements may have used any of our builds. Put on one zero, their energies agreed within 0.13 meV per atom in nine of ten, but about one magnetic run in fifty ended in another state."}, "notes": ["A learned potential took the relaxation's first steps, and DFT finished it. No distortion of lower symmetry was looked for, except any that an order of spins or orbitals brings, so the crystal may be unstable against one.", "The hull is built from a list of measured and predicted phases of these elements, in the same method. Most of those were relaxed by a learned potential and then loosely by DFT, which in a few left the potential's cell as it was.", "The energies of the metals with a U, and of O₂, F₂ and Cl₂, each have a shift that is fitted to measured formation enthalpies.", "A label such as O1 counts that element's sites, in the structure's order.", "Our list of phases has no other structure of this formula, so none was compared.", "Its gap is called direct or indirect in the zone of the magnetic cell, which is twice as large as the crystal's primitive cell and folds its bands.", "In our tests on six oxides and oxyhalides of Ti or V with one d electron, the gap in r²SCAN with a U was 0.1 to 0.7 eV too narrow in three, but about 0.8 too wide in the three whose measured gaps are only 0.1 to 0.2 eV.", "r²SCAN+U can choose the wrong magnetic order, or give one to a crystal that really has none.", "A U can give moments to a compound with one d electron that really has none, as it does the metal SrVO₃, and VO₂, whose ions really pair."], "caution": "Some of these results are doubtful; see the notes after them.", "values": {"formation_energy_eV_per_atom": -2.585, "energy_above_hull_meV_per_atom": 1, "band_gap_eV": 0.85, "gap_is_direct": false, "least_direct_gap_eV": 0.86, "density_g_per_cm3": 4.84, "volume_Å3_per_atom": 12.48, "magnetic_order": "antiferromagnetic", "kind_of_order_is_decided_in_this_method": true, "net_moment_μB_per_formula_unit": 0.0, "dimensions_of_bonding": 3, "is_polar": false, "nearest_neighbours_Å": {"Ge–O": 1.76, "V–O": 1.83, "Sr–O": 2.51}, "neighbours": {"Sr": "9 O (7 at 2.51 to 2.59 and 2 at 3.24 Å) and 1 Ge at 3.24 Å [2 more O at 3.65 Å]", "Ge": "4 O at 1.76 Å [GeO₄ tetrahedron, angles 103 to 113°]", "V": "6 O (2 at 1.83, 2 at 2.00 and 2 at 2.01 Å) [VO₆ octahedron, uneven bonds]", "O1": "2 V at 1.83 Å (150° apart) and 1 Sr at 2.54 Å", "O2": "1 Ge at 1.76 Å, 1 V at 2.00 Å (Ge–O–V 125°) and 2 Sr at 2.51 and 2.59 Å", "O3": "1 Ge at 1.76 Å, 1 V at 2.01 Å (Ge–O–V 143°) and 2 Sr at 2.55 and 3.24 Å"}, "shortest_distances_of_other_pairs_Å": {"Ge–V": 3.33, "Sr–V": 3.49, "V–V": 3.53, "Ge–Ge": 3.98}, "lowest_mixture_of_other_formulas": [{"formula": "SrGe4O9", "space_group": "P321", "share_of_atoms": 0.438, "formation_energy_eV_per_atom": -2.171, "structure_is_from": "the Materials Project"}, {"formula": "Sr3V2O8", "space_group": "R-3m", "share_of_atoms": 0.406, "formation_energy_eV_per_atom": -3.057, "structure_is_from": "the Materials Project"}, {"formula": "V2O3", "space_group": "C2/c", "share_of_atoms": 0.156, "formation_energy_eV_per_atom": -2.517, "structure_is_from": "the Materials Project"}], "energy_above_that_mixture_meV_per_atom": 1}, "structure": {"cell": {"a": 6.762, "b": 9.075, "c": 7.069, "beta": 112.95}, "sites": [["Sr", "4e", 0, 0.3318, 0.25], ["Ge", "4e", 0, 0.6884, 0.25], ["V", "4a", 0, 0, 0], ["O", "4e", 0, 0.0521, 0.25], ["O", "8f", 0.1007, 0.2028, 0.6024], ["O", "8f", 0.194, 0.4319, 0.9171]], "relaxed_in": "r²SCAN+U (U = 1 eV on V)", "before_relaxation": {"source": "a calculated one from the Alexandria database", "space_group": "C2/c", "cell": {"a": 6.874, "b": 9.182, "c": 7.199, "beta": 113.41}, "sites": [["Sr", "4e", 0, 0.3306, 0.25], ["Ge", "4e", 0, 0.6877, 0.25], ["V", "4a", 0, 0, 0], ["O", "4e", 0, 0.0529, 0.25], ["O", "8f", 0.0998, 0.2042, 0.6024], ["O", "8f", 0.1934, 0.4341, 0.9145]]}}, "notes_on_the_results": {"notes": ["Through its 9 O, Sr shares edges with 4 Sr, 3 Ge and 4 V, and corners with 2 Ge and 2 V. Through its 4 O, Ge shares edges with 3 Sr, and corners with 2 Sr and 4 V. Through its 6 O, V shares edges with 4 Sr, and corners with 2 Sr, 4 Ge and 2 V (V–O–V 150°).", "The formation energy is relative to fcc Sr (ferromagnetic in r²SCAN, unlike the real metal; the moments lower that metal by about 8 meV per Sr atom), diamond Ge, V's fitted energy and O₂'s fitted energy.", "Occupations of the d shells' natural orbitals, out of 1 for each spin, with U = 1 eV on V: V, majority 0.98, 0.35, 0.28, 0.25, 0.22 and minority 0.31, 0.26, 0.18, 0.17, 0.11.", "The electrons with a U may settle in several states, and this is the lowest that a search found in this cell."]}, "run_times": {"relaxation_and_ground_state": ["The learned potential PET-OMat, first guess at the structure, which DFT may not use (16 atoms): 11 s on 4 vCPUs (AMD EPYC).", "r²SCAN+U single point, 7 runs: from 11 s (16 atoms, 63 k-points, light settings) to 37 s (32 atoms, 16 k-points, spin-polarised, light settings) on 4 vCPUs (AMD EPYC), summing to 2.7 min.", "r²SCAN+U single point, 15 runs (spin-polarised): from 10 s (16 atoms, 96 k-points, light settings) to 38 s (32 atoms, 96 k-points) on 16 vCPUs (AMD EPYC), summing to 4.8 min.", "r²SCAN+U search for the lowest filling of the orbitals, 2 runs (spin-polarised, light settings): 39 s (32 atoms, 8 k-points) and 72 s (16 atoms, 18 k-points) on 4 vCPUs (AMD EPYC).", "r²SCAN+U relaxation (16 atoms, 100 k-points, spin-polarised, 6 steps): 29 s on 16 vCPUs (AMD EPYC).", "r²SCAN+U single point with band energies, 3 runs (32 atoms, 96 k-points, spin-polarised): from 51 s (bands at 21 k-points) to 85 s (bands at 123 k-points) on 16 vCPUs (AMD EPYC), summing to 3.3 min.", "Together these used 2.6 vCPU-hours."]}}